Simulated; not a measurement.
{"formula": "LaOs4B4", "space_group": "P4_2/n", "property": "surface energy and work function", "of": {"face": "(1 1 0)", "terminations": ["La, with B at 0.63 Å beneath it as cut", "B, with Os at 0.72 Å beneath it as cut"]}, "method": {"name": "r²SCAN on a slab", "program": "dft", "known_error": "In our r²SCAN tests, work functions were 0.2 eV too low on average and up to 0.7 (37 faces of 16 crystals), and five elements' mean surface energies within 21% of measurement; compounds' are untested."}, "notes": ["The surface stress is rough: in our test on one face of a metal, it went from 0.8 to 1.9 N/m with the mesh and the thickness.", "The cut breaks 18.6 La–B (2.94 to 3.09 Å), 18.6 La–Os (3.23 to 3.24 Å), 9.3 Os–B (2.16 Å), 4.6 B–B (1.79 Å) and 4.6 Os–Os (2.95 Å) bonds per nm², besides 9.3 La–B (3.47 Å) contacts, for the two new faces together.", "The slab's two sides differ, so its energy and stress are their means, and any pair of numbers is in the order of the terminations.", "The slab is bare and stoichiometric. A learned potential (PET-OMat) chose its cut and starting positions, from which r²SCAN relaxed it, with its middle held. A reconstruction may have been missed, and no other thickness was tried.", "The values leave out spin–orbit coupling."], "values": {"mean_surface_energy_J_per_m2": 2.26, "work_function_eV": [2.0, 5.24], "mean_tensile_surface_stress_averaged_over_directions_N_per_m": -0.4, "outer_atoms_move_out_from_slab_middle_A": [{"La": -0.2}, {"B": -0.4}]}, "structure": {"origin_choice": 2, "cell": {"a": 7.642, "c": 3.983}, "sites": [["La", "2a", 0.25, 0.25, 0.25], ["Os", "8g", 0.105, 0.6443, 0.1411], ["B", "8g", 0.031, 0.9143, 0.1416]], "relaxed_in": "r²SCAN", "starting_structure": "a calculated one from the Materials Project", "slab": {"atoms": 36, "thickness_A": 10.8, "surface_cell": {"a": 3.98, "b": 10.81, "gamma": 90.0}}}, "ground_state": {"method": "r²SCAN", "program": "dft", "energy_above_hull_meV_per_atom": 0, "magnetic_order": "none"}, "notes_on_the_results": {"notes": ["Another cut of this face gives 2.19 J/m²."]}, "run_times": {"this_property": ["The learned potential PET-OMat, first guess at the structure, which DFT may not use (18 atoms): 8 s on 4 vCPUs (Intel Xeon).", "The learned potential PET-OMat, screening and relaxations of candidate slabs, 3 runs (at most 112 atoms): from 86 s (1 face) to 7.7 min (13 faces) on 16 vCPUs (AMD EPYC), summing to 11 min.", "r²SCAN relaxation in a fixed cell, 5 runs (cell with vacuum): from 46 s (54 atoms, 25 k-points, 7 steps) to 1.9 min (72 atoms, 25 k-points, 8 steps) on 16 vCPUs, summing to 6.5 min.", "r²SCAN single point, 10 runs: from 21 s (18 atoms, 1,088 k-points) to 2.4 min (72 atoms, 56 k-points, cell with vacuum) on 16 vCPUs (AMD EPYC), summing to 9.7 min.", "Together these used 7.2 vCPU-hours.", "These runs were for 5 cuts of its faces together."]}}